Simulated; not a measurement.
{"formula": "LaPdBi", "space_group": "F-43m", "property": "the elastic constants, and the bulk, shear and Young's moduli", "method": {"name": "small strains, starting from the crystal as relaxed in SCAN", "program": "VASP 6.6.1", "run_in": "SCAN", "as_run": ["VASP strained the relaxed crystal, in SCAN."], "in_general": "The cell is strained slightly along each independent direction, its atoms are relaxed, and the elastic constants are read from the stresses, in the ground state's own method and magnetic order. The moduli are Hill's means for a dense polycrystal at 0 K. They say how a perfect crystal gives at first, and nothing of when it yields or breaks. Our DFT code, VASP or ABINIT gives the forces and stresses, and our own scripts fit the constants to them. Outside our DFT code they also relax the atoms, and they correct VASP's stress for its cutoff."}, "notes": ["VASP strained the relaxed crystal, in SCAN."], "values": {"bulk_modulus_in_GPa": 79, "shear_modulus_in_GPa": 38, "Young's_modulus_in_GPa": 97}, "structure": {"cell": {"a": 6.888}, "sites": [["La", "4a", 0, 0, 0], ["Pd", "4c", 0.25, 0.25, 0.25], ["Bi", "4b", 0.5, 0.5, 0.5]], "relaxed_in": "SCAN", "starting_structure": "a calculated one from the Materials Project"}, "notes_on_the_results": {"notes": ["Elastic constants in GPa (atoms relaxed under strains of about 1%): C₁₁ = 143, C₁₂ = 47.0, C₄₄ = 31.9.", "A polycrystal, by Hill's mean: bulk modulus 79.1 GPa, shear modulus 37.7 GPa, Young's modulus 97.5 GPa, Poisson's ratio 0.29."]}, "run_times": {"this_calculation": ["The learned potential PET-OMat, finite-difference Hessian to precondition DFT's relaxation, 2 runs (3 atoms): 13 s each on 4 vCPUs (AMD EPYC).", "VASP, SCAN relaxation in a fixed cell for the elastic constants, 2 runs (3 atoms, 15×15×15 k-mesh): 12 min (2 steps) and 13 min (3 steps) on 16 vCPUs.", "Together these used 6.7 vCPU-hours."]}}